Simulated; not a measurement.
{"material": "amorphous Ta₀.₆Mg₀.₄O₁.₉ on Si", "family": "amorphous insulators on silicon, germanium and other cubic channels", "design": {"channel": "Si", "host": "Ta", "guest": "Mg", "share": 0.4, "nitrogen": 0}, "what": "one periodic stack of amorphous Ta₀.₆Mg₀.₄O₁.₉ and Si(001), with two interfaces", "formula": "Mg16Ta24O92Si88", "method": "A stack is periodic, with two abrupt interfaces on Si(001), and has no native oxide, interlayer, hydrogen or fixed charge. The insulator has just enough extra anions to take the electrons of the faces' cut bonds. The insulator was melted and quenched between the faces by the learned potential PET-MAD, with every mass set to 25 u, under restraints that keep the channel whole, its back bonds free of anions, the anions apart and the film unpolarised. Then r²SCAN relaxed it for up to about eight steps at one k-point, with the channel's inner planes held, and lined up the two sides by the potentials at their atoms. The insulator's edges are medians over 6 cells of the glass alone, which PET-MAD quenched and r²SCAN relaxed. They are from PBE0 with 1/ε∞ of exact exchange, in one snapshot of PET-MAD's zero-point and 300 K vibrations. The channel's edges are HSE06's at r²SCAN's lattice, with the valence edge raised as spin–orbit coupling raises r²SCAN's. The code is our DFT code, but for the channel's lattice and spin–orbit shift and the glass's ε∞, which are VASP's.", "check_against_measurements": {"summary": "This method failed its check, against internal photoemission from one group on 12 channels and photoemission from seven groups on silicon. Between channels, a change in the insulator's conduction edge over the channel's valence edge was 0.68 eV off (root mean square), where 0.5 was allowed and predicting no change gives 0.70. A change of insulator was 0.69 eV off for electrons, against 0.64, and 0.87 for holes, against 0.92. Without silica, both were about twice as far off as predicting no change. Against internal photoemission, the conduction edges of insulators other than silica lay 0.5 eV too low on silicon, on average, and 0.5 eV too high on germanium. Barriers for holes were 0.7 eV too high on average, and Al₂O₃'s and HfO₂'s on silicon 0.9 to 2.3 eV too high. Nine of the alloy channels weren't compared, SiGe among them. The channel's gap, which the barrier for electrons subtracts, is unchecked, as are the density, the permittivity and the bonds.", "properties": {}}, "caveats": ["The potential feels no long-range field, and it sets where the ions near the interface end up, and so the interface's dipole. Melting eight pairs again in r²SCAN moved their mean barriers by up to 0.7 eV, and the standard errors leave that out.", "A stack has a gap if r²SCAN gives it over 0.3 eV at its one k-point. The others are averaged in, and the mean is unsound if they are the majority.", "By our own rule, a cell is partly crystallised if its cations' strongest Bragg peak is over half a perfect crystal's. Glassy ones have 0.15 to 0.4 of it, and some lie between.", "The hybrid's gaps of these glasses can miss those of real films by about 2 eV either way. Silica's is 9.9 eV against a measured 8.9 (Afanas'ev and Stesmans, 2000)."], "against_photoemission": "This very pair wasn't compared. In the check's Ta₂O₅ on Si, the barrier for holes is 0.53 eV above one group's measured value. This design may miss by another amount.", "this_stack": {"electron_barrier_ev": 0.706, "hole_barrier_ev": 4.452, "r2scan_gap_at_one_k_point_ev": 0.737}, "mean_of_all_stacks": {"electron_barrier_ev": 1.12, "hole_barrier_ev": 4.038, "percent_with_a_gap": 90.0}, "partly_crystallised": false, "strongest_bragg_peak_of_the_cations": 0.362, "mean_atom_of_the_channel_faces": {"bonds_to_insulator_anions": 2.062, "bonds_to_insulator_cations": 0.0, "bonds_along_the_face": 0.0, "share_with_under_four_bonds": 0.0}, "largest_force_left_ev_angstrom": 0.053, "quench_ps": 14.1, "structure_from_learned_potential": {"lattice_angstrom": [[10.88, 0.0, 0.0], [0.0, 10.88, 0.0], [0.0, 0.0, 33.441]], "sites_fractional": [["Si", 0.9674, 0.9804, 0.4081], ["Si", 0.2679, 0.2751, 0.4099], ["Si", 0.02, 0.5263, 0.4115], ["Si", 0.2375, 0.7209, 0.4069], ["Si", 0.5246, 0.0076, 0.4066], ["Si", 0.7225, 0.2219, 0.4098], ["Si", 0.4681, 0.4839, 0.4066], ["Si", 0.7614, 0.778, 0.4064], ["Si", 0.1212, 0.3785, 0.3688], ["Si", 0.3726, 0.1225, 0.3706], ["Si", 0.1246, 0.8748, 0.3708], ["Si", 0.3681, 0.6184, 0.3622], ["Si", 0.621, 0.3733, 0.3698], ["Si", 0.8675, 0.1246, 0.3665], ["Si", 0.6276, 0.8778, 0.3619], ["Si", 0.874, 0.627, 0.3696], ["Si", 0.9991, 0.2499, 0.3273], ["Si", 0.2479, 0.9997, 0.3281], ["Si", 0.9997, 0.7508, 0.3273], ["Si", 0.2436, 0.4938, 0.3239], ["Si", 0.4975, 0.2486, 0.3273], ["Si", 0.7518, 0.002, 0.3232], ["Si", 0.4984, 0.748, 0.3249], ["Si", 0.7485, 0.4994, 0.3282], ["Si", 0.125, 0.125, 0.2847], ["Si", 0.375, 0.375, 0.2847], ["Si", 0.125, 0.625, 0.2847], ["Si", 0.375, 0.875, 0.2847], ["Si", 0.625, 0.125, 0.2847], ["Si", 0.875, 0.375, 0.2847], ["Si", 0.625, 0.625, 0.2847], ["Si", 0.875, 0.875, 0.2847], ["Si", 0.0, 0.0, 0.244], ["Si", 0.25, 0.25, 0.244], ["Si", 0.0, 0.5, 0.244], ["Si", 0.25, 0.75, 0.244], ["Si", 0.5, 0.0, 0.244], ["Si", 0.75, 0.25, 0.244], ["Si", 0.5, 0.5, 0.244], ["Si", 0.75, 0.75, 0.244], ["Si", 0.125, 0.375, 0.2033], ["Si", 0.375, 0.125, 0.2033], ["Si", 0.125, 0.875, 0.2033], ["Si", 0.375, 0.625, 0.2033], ["Si", 0.625, 0.375, 0.2033], ["Si", 0.875, 0.125, 0.2033], ["Si", 0.625, 0.875, 0.2033], ["Si", 0.875, 0.625, 0.2033], ["Si", 0.0, 0.25, 0.1627], ["Si", 0.25, 0.0, 0.1627], ["Si", 0.0, 0.75, 0.1627], ["Si", 0.25, 0.5, 0.1627], ["Si", 0.5, 0.25, 0.1627], ["Si", 0.75, 0.0, 0.1627], ["Si", 0.5, 0.75, 0.1627], ["Si", 0.75, 0.5, 0.1627], ["Si", 0.125, 0.125, 0.122], ["Si", 0.375, 0.375, 0.122], ["Si", 0.125, 0.625, 0.122], ["Si", 0.375, 0.875, 0.122], ["Si", 0.625, 0.125, 0.122], ["Si", 0.875, 0.375, 0.122], ["Si", 0.625, 0.625, 0.122], ["Si", 0.875, 0.875, 0.122], ["Si", 0.0067, 0.0035, 0.0807], ["Si", 0.2527, 0.243, 0.0808], ["Si", 0.9991, 0.5053, 0.0827], ["Si", 0.254, 0.7459, 0.0812], ["Si", 0.4999, 0.0015, 0.0813], ["Si", 0.7517, 0.2498, 0.0802], ["Si", 0.5007, 0.5033, 0.08], ["Si", 0.7516, 0.7467, 0.0819], ["Si", 0.1288, 0.3811, 0.0457], ["Si", 0.3802, 0.1223, 0.0368], ["Si", 0.1403, 0.8797, 0.0412], ["Si", 0.3831, 0.6334, 0.0379], ["Si", 0.6283, 0.3786, 0.0392], ["Si", 0.8874, 0.1332, 0.0393], ["Si", 0.6227, 0.8693, 0.044], ["Si", 0.8823, 0.6309, 0.0397], ["Si", 0.9937, 0.2912, 0.0004], ["Si", 0.2919, 0.9641, 0.9954], ["Si", 0.9853, 0.789, 0.0032], ["Si", 0.267, 0.4819, 0.0036], ["Si", 0.4797, 0.2779, 0.9988], ["Si", 0.7689, 0.9818, 0.0079], ["Si", 0.5073, 0.7598, 0.9895], ["Si", 0.7768, 0.4854, 0.001], ["O", 0.7986, 0.4099, 0.5363], ["Mg", 0.4059, 0.268, 0.9033], ["O", 0.1831, 0.386, 0.6797], ["O", 0.9084, 0.4573, 0.8365], ["O", 0.7357, 0.5352, 0.9568], ["O", 0.0515, 0.4851, 0.5579], ["O", 0.5144, 0.7027, 0.685], ["Ta", 0.7926, 0.8654, 0.8607], ["O", 0.1291, 0.6269, 0.4215], ["O", 0.6409, 0.7933, 0.9655], ["O", 0.8667, 0.4347, 0.6193], ["O", 0.0767, 0.2878, 0.9595], ["O", 0.9145, 0.9459, 0.8361], ["O", 0.4327, 0.8992, 0.8507], ["O", 0.7127, 0.0072, 0.886], ["O", 0.828, 0.7381, 0.6775], ["Ta", 0.1381, 0.4035, 0.9185], ["Ta", 0.3064, 0.2548, 0.6888], ["O", 0.0043, 0.5138, 0.9078], ["Mg", 0.3937, 0.263, 0.7849], ["O", 0.3712, 0.3777, 0.4229], ["Ta", 0.7061, 0.252, 0.7805], ["Ta", 0.1852, 0.953, 0.6684], ["O", 0.4115, 0.8769, 0.9792], ["O", 0.3168, 0.7995, 0.7967], ["O", 0.7391, 0.2613, 0.9122], ["O", 0.6883, 0.2432, 0.6476], ["Mg", 0.6841, 0.9299, 0.7682], ["O", 0.0574, 0.7693, 0.9606], ["Mg", 0.8171, 0.5618, 0.6616], ["O", 0.2753, 0.6448, 0.5671], ["O", 0.6745, 0.3505, 0.8256], ["O", 0.6659, 0.9252, 0.7071], ["O", 0.2263, 0.2343, 0.9024], ["Ta", 0.2724, 0.9609, 0.8171], ["Mg", 0.1588, 0.5156, 0.7681], ["O", 0.3038, 0.5876, 0.6555], ["O", 0.9684, 0.4741, 0.4519], ["Ta", 0.1123, 0.6378, 0.5759], ["O", 0.3812, 0.6206, 0.8446], ["O", 0.7152, 0.5283, 0.8819], ["O", 0.1433, 0.9497, 0.7795], ["Ta", 0.5004, 0.7456, 0.4596], ["O", 0.5188, 0.2372, 0.9532], ["O", 0.0666, 0.6303, 0.6313], ["O", 0.2151, 0.9812, 0.8717], ["Mg", 0.0035, 0.3082, 0.8212], ["O", 0.0077, 0.0498, 0.4509], ["O", 0.7499, 0.2675, 0.7212], ["Ta", 0.3199, 0.4598, 0.8412], ["O", 0.8797, 0.2133, 0.7836], ["O", 0.5537, 0.7192, 0.8829], ["O", 0.4201, 0.3213, 0.845], ["O", 0.6488, 0.0966, 0.7947], ["Ta", 0.0061, 0.6041, 0.8504], ["O", 0.502, 0.5715, 0.4447], ["Mg", 0.1289, 0.9288, 0.5631], ["O", 0.7998, 0.7658, 0.9084], ["O", 0.958, 0.5035, 0.6982], ["Ta", 0.9188, 0.3733, 0.5704], ["O", 0.0979, 0.633, 0.8061], ["Ta", 0.8536, 0.1983, 0.646], ["Ta", 0.4857, 0.5637, 0.6585], ["Mg", 0.3764, 0.9458, 0.9079], ["O", 0.8493, 0.6806, 0.8349], ["O", 0.6188, 0.1165, 0.4201], ["O", 0.9552, 0.2568, 0.6867], ["Ta", 0.914, 0.3722, 0.732], ["O", 0.9915, 0.269, 0.5142], ["O", 0.4911, 0.6419, 0.9553], ["Ta", 0.0918, 0.1361, 0.884], ["O", 0.7031, 0.0554, 0.9706], ["O", 0.0514, 0.7534, 0.8782], ["O", 0.1908, 0.904, 0.6162], ["O", 0.674, 0.7435, 0.4444], ["Mg", 0.8377, 0.4136, 0.9129], ["O", 0.281, 0.7833, 0.9128], ["Mg", 0.4931, 0.8546, 0.7114], ["O", 0.7932, 0.4485, 0.7669], ["Ta", 0.7383, 0.5197, 0.8255], ["O", 0.8782, 0.3808, 0.9854], ["O", 0.0482, 0.3773, 0.7656], ["O", 0.8767, 0.8874, 0.9928], ["O", 0.8484, 0.0309, 0.6558], ["O", 0.7824, 0.2652, 0.4499], ["O", 0.284, 0.2251, 0.7399], ["Mg", 0.3829, 0.638, 0.908], ["O", 0.5257, 0.8281, 0.7684], ["Mg", 0.9764, 0.0302, 0.7882], ["O", 0.0177, 0.0036, 0.9123], ["O", 0.4994, 0.7366, 0.5134], ["Mg", 0.4485, 0.6511, 0.5594], ["O", 0.3254, 0.7506, 0.4452], ["O", 0.3066, 0.4359, 0.7861], ["O", 0.9231, 0.2063, 0.5944], ["Ta", 0.6608, 0.6693, 0.9237], ["O", 0.0879, 0.1422, 0.8282], ["O", 0.6432, 0.4744, 0.6762], ["Ta", 0.649, 0.1283, 0.9233], ["O", 0.4953, 0.9204, 0.4451], ["O", 0.2069, 0.2273, 0.4534], ["O", 0.3031, 0.8811, 0.7025], ["Mg", 0.1999, 0.7998, 0.7496], ["Mg", 0.5409, 0.0426, 0.8393], ["O", 0.1687, 0.6356, 0.7243], ["O", 0.0481, 0.7754, 0.5537], ["Ta", 0.1487, 0.5538, 0.6756], ["Ta", 0.4925, 0.7578, 0.8193], ["O", 0.3685, 0.3766, 0.9904], ["O", 0.6047, 0.6161, 0.8091], ["O", 0.1851, 0.5087, 0.9631], ["O", 0.2336, 0.9903, 0.9512], ["O", 0.8674, 0.876, 0.422], ["Ta", 0.5899, 0.3063, 0.6929], ["O", 0.2117, 0.1253, 0.6647], ["O", 0.3787, 0.0884, 0.8055], ["O", 0.1451, 0.442, 0.8532], ["O", 0.6606, 0.8588, 0.8246], ["O", 0.3171, 0.4553, 0.9038], ["Ta", 0.0866, 0.1557, 0.4868], ["Ta", 0.8342, 0.8967, 0.6956], ["O", 0.1501, 0.0583, 0.5258], ["O", 0.0377, 0.9075, 0.6904], ["O", 0.4286, 0.4004, 0.6843], ["O", 0.4692, 0.1802, 0.6815], ["O", 0.4905, 0.1001, 0.8945], ["O", 0.8644, 0.9311, 0.7505], ["Ta", 0.1245, 0.8551, 0.9171], ["Mg", 0.8627, 0.3765, 0.4818], ["O", 0.5238, 0.5903, 0.6063], ["O", 0.5485, 0.2964, 0.7512], ["O", 0.9927, 0.277, 0.8874]]}, "structure_after_r2scan": {"lattice_angstrom": [[10.88, 0.0, 0.0], [0.0, 10.88, 0.0], [0.0, 0.0, 33.441]], "sites_fractional": [["Si", 0.9649, 0.9796, 0.406], ["Si", 0.2679, 0.2756, 0.4085], ["Si", 0.0189, 0.5264, 0.4105], ["Si", 0.2356, 0.7206, 0.4053], ["Si", 0.5243, 0.0084, 0.4053], ["Si", 0.7217, 0.2217, 0.4081], ["Si", 0.4664, 0.4847, 0.4051], ["Si", 0.7596, 0.7785, 0.4051], ["Si", 0.1196, 0.378, 0.3688], ["Si", 0.3717, 0.1222, 0.3703], ["Si", 0.124, 0.8755, 0.3703], ["Si", 0.3664, 0.6186, 0.3612], ["Si", 0.6205, 0.3745, 0.3696], ["Si", 0.8666, 0.1251, 0.3655], ["Si", 0.6263, 0.8781, 0.3612], ["Si", 0.8724, 0.6269, 0.3694], ["Si", 0.9992, 0.2495, 0.3267], ["Si", 0.2477, 0.9997, 0.3275], ["Si", 0.9988, 0.7503, 0.3271], ["Si", 0.2423, 0.4924, 0.3235], ["Si", 0.4974, 0.2488, 0.3271], ["Si", 0.7514, 0.0015, 0.3226], ["Si", 0.498, 0.7476, 0.3244], ["Si", 0.7484, 0.4992, 0.3277], ["Si", 0.125, 0.125, 0.2847], ["Si", 0.375, 0.375, 0.2847], ["Si", 0.125, 0.625, 0.2847], ["Si", 0.375, 0.875, 0.2847], ["Si", 0.625, 0.125, 0.2847], ["Si", 0.875, 0.375, 0.2847], ["Si", 0.625, 0.625, 0.2847], ["Si", 0.875, 0.875, 0.2847], ["Si", 0.0, 0.0, 0.244], ["Si", 0.25, 0.25, 0.244], ["Si", 0.0, 0.5, 0.244], ["Si", 0.25, 0.75, 0.244], ["Si", 0.5, 0.0, 0.244], ["Si", 0.75, 0.25, 0.244], ["Si", 0.5, 0.5, 0.244], ["Si", 0.75, 0.75, 0.244], ["Si", 0.125, 0.375, 0.2033], ["Si", 0.375, 0.125, 0.2033], ["Si", 0.125, 0.875, 0.2033], ["Si", 0.375, 0.625, 0.2033], ["Si", 0.625, 0.375, 0.2033], ["Si", 0.875, 0.125, 0.2033], ["Si", 0.625, 0.875, 0.2033], ["Si", 0.875, 0.625, 0.2033], ["Si", 0.0, 0.25, 0.1627], ["Si", 0.25, 0.0, 0.1627], ["Si", 0.0, 0.75, 0.1627], ["Si", 0.25, 0.5, 0.1627], ["Si", 0.5, 0.25, 0.1627], ["Si", 0.75, 0.0, 0.1627], ["Si", 0.5, 0.75, 0.1627], ["Si", 0.75, 0.5, 0.1627], ["Si", 0.125, 0.125, 0.122], ["Si", 0.375, 0.375, 0.122], ["Si", 0.125, 0.625, 0.122], ["Si", 0.375, 0.875, 0.122], ["Si", 0.625, 0.125, 0.122], ["Si", 0.875, 0.375, 0.122], ["Si", 0.625, 0.625, 0.122], ["Si", 0.875, 0.875, 0.122], ["Si", 0.0062, 0.0038, 0.0805], ["Si", 0.2516, 0.2426, 0.0807], ["Si", 0.9988, 0.5045, 0.0824], ["Si", 0.2545, 0.7446, 0.0809], ["Si", 0.5002, 0.9999, 0.0809], ["Si", 0.7515, 0.2495, 0.0799], ["Si", 0.4989, 0.5032, 0.0795], ["Si", 0.75, 0.7479, 0.0817], ["Si", 0.125, 0.3776, 0.045], ["Si", 0.3756, 0.1183, 0.0363], ["Si", 0.1375, 0.8767, 0.041], ["Si", 0.3793, 0.6305, 0.036], ["Si", 0.6243, 0.3752, 0.0386], ["Si", 0.8845, 0.1309, 0.0384], ["Si", 0.6206, 0.8678, 0.0424], ["Si", 0.8785, 0.6278, 0.0392], ["Si", 0.9894, 0.2878, 1.0], ["Si", 0.2863, 0.9601, 0.9945], ["Si", 0.9821, 0.7854, 0.0035], ["Si", 0.2631, 0.4767, 0.003], ["Si", 0.4742, 0.2737, 0.9986], ["Si", 0.7682, 0.9784, 0.007], ["Si", 0.5032, 0.7588, 0.9904], ["Si", 0.7728, 0.4814, 0.0005], ["O", 0.7914, 0.3973, 0.5362], ["Mg", 0.3971, 0.2591, 0.9022], ["O", 0.1746, 0.3767, 0.6768], ["O", 0.9009, 0.4494, 0.834], ["O", 0.7295, 0.529, 0.9557], ["O", 0.0371, 0.4775, 0.5593], ["O", 0.5086, 0.6964, 0.6793], ["Ta", 0.7816, 0.8573, 0.8596], ["O", 0.1279, 0.6273, 0.4206], ["O", 0.6347, 0.7909, 0.9634], ["O", 0.8607, 0.3961, 0.6205], ["O", 0.07, 0.2808, 0.9579], ["O", 0.902, 0.9353, 0.8333], ["O", 0.4267, 0.8892, 0.8488], ["O", 0.6973, 0.9993, 0.8827], ["O", 0.8214, 0.7308, 0.6743], ["Ta", 0.1333, 0.3975, 0.9181], ["Ta", 0.2967, 0.2451, 0.687], ["O", 0.9964, 0.5036, 0.9061], ["Mg", 0.3858, 0.2547, 0.7834], ["O", 0.3703, 0.3784, 0.422], ["Ta", 0.698, 0.2423, 0.7779], ["Ta", 0.1807, 0.9413, 0.6652], ["O", 0.4066, 0.8756, 0.9772], ["O", 0.3114, 0.7902, 0.7947], ["O", 0.7283, 0.2525, 0.9095], ["O", 0.6756, 0.2314, 0.6454], ["Mg", 0.6785, 0.9172, 0.7661], ["O", 0.054, 0.7611, 0.9605], ["Mg", 0.8091, 0.5492, 0.6618], ["O", 0.266, 0.6297, 0.5648], ["O", 0.6685, 0.3388, 0.8233], ["O", 0.6581, 0.915, 0.705], ["O", 0.2168, 0.2291, 0.9004], ["Ta", 0.268, 0.9522, 0.8159], ["Mg", 0.1508, 0.5091, 0.7679], ["O", 0.2942, 0.5792, 0.6546], ["O", 0.9672, 0.4757, 0.4516], ["Ta", 0.1037, 0.6305, 0.5749], ["O", 0.3762, 0.6118, 0.8432], ["O", 0.7051, 0.5153, 0.8807], ["O", 0.139, 0.9406, 0.7779], ["Ta", 0.4987, 0.7461, 0.4586], ["O", 0.5124, 0.2287, 0.9527], ["O", 0.0585, 0.6227, 0.6305], ["O", 0.2093, 0.9748, 0.8699], ["Mg", 0.9945, 0.2997, 0.8205], ["O", 0.0058, 0.0509, 0.4488], ["O", 0.7409, 0.2572, 0.7182], ["Ta", 0.3131, 0.4508, 0.8401], ["O", 0.8742, 0.2053, 0.7794], ["O", 0.5505, 0.7102, 0.8804], ["O", 0.4108, 0.3102, 0.8433], ["O", 0.6428, 0.0858, 0.7923], ["Ta", 0.9966, 0.5973, 0.8498], ["O", 0.501, 0.5725, 0.4431], ["Mg", 0.1263, 0.9206, 0.5592], ["O", 0.7915, 0.758, 0.9068], ["O", 0.9503, 0.4924, 0.697], ["Ta", 0.9151, 0.3519, 0.5674], ["O", 0.0895, 0.626, 0.8057], ["Ta", 0.8461, 0.1987, 0.644], ["Ta", 0.4755, 0.5539, 0.6554], ["Mg", 0.3696, 0.9373, 0.9076], ["O", 0.8388, 0.6709, 0.8334], ["O", 0.6182, 0.1168, 0.4192], ["O", 0.9495, 0.2451, 0.6862], ["Ta", 0.9089, 0.3587, 0.7316], ["O", 0.9883, 0.2642, 0.5144], ["O", 0.4856, 0.6403, 0.9537], ["Ta", 0.0823, 0.1284, 0.8828], ["O", 0.7033, 0.047, 0.9679], ["O", 0.0431, 0.7451, 0.8776], ["O", 0.1883, 0.893, 0.6128], ["O", 0.6726, 0.7431, 0.4433], ["Mg", 0.8293, 0.4028, 0.9142], ["O", 0.2741, 0.7763, 0.9108], ["Mg", 0.4872, 0.8431, 0.709], ["O", 0.7847, 0.436, 0.7641], ["Ta", 0.7301, 0.5093, 0.8255], ["O", 0.8743, 0.3775, 0.9834], ["O", 0.043, 0.3691, 0.7651], ["O", 0.8753, 0.884, 0.9909], ["O", 0.8389, 0.0287, 0.6551], ["O", 0.7829, 0.2641, 0.4485], ["O", 0.2746, 0.2194, 0.7382], ["Mg", 0.3763, 0.6311, 0.9071], ["O", 0.5203, 0.8128, 0.7657], ["Mg", 0.971, 0.02, 0.7865], ["O", 0.0096, 0.9929, 0.91], ["O", 0.4944, 0.7358, 0.5128], ["Mg", 0.4387, 0.6404, 0.5558], ["O", 0.3247, 0.7511, 0.4433], ["O", 0.3, 0.4297, 0.7848], ["O", 0.9169, 0.1855, 0.5923], ["Ta", 0.6505, 0.6635, 0.9241], ["O", 0.0781, 0.1341, 0.8268], ["O", 0.6342, 0.4659, 0.6736], ["Ta", 0.6391, 0.1213, 0.9228], ["O", 0.4943, 0.9206, 0.4438], ["O", 0.2064, 0.2264, 0.4523], ["O", 0.2968, 0.8697, 0.7], ["Mg", 0.1951, 0.7922, 0.7476], ["Mg", 0.5395, 0.0312, 0.8393], ["O", 0.1602, 0.6264, 0.7233], ["O", 0.0412, 0.7675, 0.552], ["Ta", 0.1382, 0.5446, 0.6748], ["Ta", 0.4866, 0.7465, 0.8174], ["O", 0.3639, 0.372, 0.9879], ["O", 0.5977, 0.6046, 0.8065], ["O", 0.1809, 0.5028, 0.9616], ["O", 0.2243, 0.9826, 0.95], ["O", 0.8655, 0.8763, 0.4209], ["Ta", 0.5818, 0.2962, 0.6902], ["O", 0.2062, 0.1137, 0.6623], ["O", 0.3738, 0.0787, 0.8033], ["O", 0.1388, 0.4339, 0.8523], ["O", 0.6523, 0.8482, 0.8223], ["O", 0.3135, 0.4469, 0.9023], ["Ta", 0.0858, 0.1532, 0.4847], ["Ta", 0.8263, 0.8902, 0.6926], ["O", 0.1493, 0.052, 0.5226], ["O", 0.0322, 0.8987, 0.6866], ["O", 0.42, 0.3895, 0.6803], ["O", 0.4592, 0.1709, 0.6802], ["O", 0.4796, 0.0912, 0.8938], ["O", 0.859, 0.9217, 0.7475], ["Ta", 0.1175, 0.8471, 0.917], ["Mg", 0.8587, 0.3778, 0.4804], ["O", 0.5094, 0.5711, 0.6026], ["O", 0.541, 0.2866, 0.7492], ["O", 0.98, 0.2658, 0.8855]]}, "definitions": "The barrier for holes is the channel's valence edge less the insulator's, and that for electrons is the insulator's conduction edge less the channel's. By our own rule, the glass's valence edge passes over one filled level for every 20 anions, which in oxides usually puts it 0.2 to 0.7 eV under the highest, and with nitrogen can put it further. Its conduction edge passes over up to as many empty levels that are spread over fewer than ten atoms.", "run_times": ["r²SCAN and HSE06 on the channel's crystal in our DFT code (8 atoms): 26 s on 16 vCPUs (Intel Xeon).", "melt, quench and vibrations of the glass with PET-MAD, 6 runs (107 atoms): 2,184 to 2,443 s each on 4 vCPUs (AMD EPYC).", "r²SCAN relaxation of the glass in our DFT code, 6 runs (107 atoms): 145 to 549 s each on 16 vCPUs (AMD EPYC, Intel Xeon).", "levels of the glass in our DFT code, once with HSE06 and twice with dielectric-dependent PBE0, 6 runs (107 atoms): 219 to 254 s each on 16 vCPUs (AMD EPYC).", "melt and quench of the insulator on the channel with PET-MAD, 10 runs (220 atoms): 977 to 1,294 s each on 16 vCPUs (AMD EPYC).", "r²SCAN relaxation of the stack in our DFT code, 10 runs (220 atoms): 113 to 414 s each on 16 vCPUs (AMD EPYC, Intel Xeon)."]}